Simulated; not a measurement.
{"property": "core-level binding energies and their shifts (XPS)", "surface": "Si(100)-(2×1), with one H on each dimer atom", "species": "BH3 (borane), adsorbed whole. Its B is bonded to 1 H and 1 Si of the surface.", "structure_from": "r²SCAN+rVV10 in our DFT code relaxed it, after a search with a learned potential. It's the lowest structure found in which the adsorbate stays whole, and its reactions, which may lead lower, weren't searched for. In that functional it lies at -0.86 eV from the clean slab and the free adsorbate.", "series": ["Core levels after adsorption of compounds of B on Si(100)-(2×1), with one H on each dimer atom, changing the ligands", "Core levels after adsorption of the compounds MH3 on Si(100)-(2×1), with one H on each dimer atom, changing the central atom M", "Core levels after adsorption of BH3 on the metals, nitrides and oxides that meet in selective deposition, changing the surface", "Core levels after adsorption of BH3 on Si(100), changing how the surface is ended"], "slab": "The slab was cut from the bulk crystal, with 7 atomic layers and an H-capped back. The lowest 2 layers and their H are held. Here its cell has 56 Si, 27 H and B in all, on 1.18 nm², which makes 0.85 of the added species per nm². This is the flat monohydride, whereas a wafer that was last cleaned in HF is rougher and richer in H.", "definition": "A binding energy is the energy that takes one electron out of that atom's core shell, with the other electrons relaxed and the nuclei held, as in the main line of an X-ray photoelectron spectrum (XPS). It counts from the clean face's vacuum level, with the substrate's own lines held where they are on the clean face, as spectra are aligned in practice. A measured spectrum counts from the sample's Fermi level, and so lies several eV lower, so it's the distances between the lines here, the substrate's included, that compare with one. A shift is this line less the other, so that a positive one is a higher binding energy. Its initial-state part is the change in the depth of the shell's Kohn–Sham level without a hole, and its final-state part is the rest, which is negative where the hole is better screened. Satellites, multiplets and vibrations are left out.", "method": "Plane-wave PAW DFT in VASP 6.6.1, in r²SCAN, HSE06 and PBEsol, all on that one structure, with a cutoff of 450 eV, real-space projectors, Gaussian smearing of 0.05 eV, a shifted 2×2 mesh, and the Coulomb kernel cut off across the vacuum. The PAW files are Si_GW, H and B. Each energy is the difference of two self-consistent total energies, with and without the hole (ΔSCF). The hole is spherical and has no spin, and the rest of the core is frozen. The runs have no spin. The electron leaves the slab. Our own classical correction turns the thin slab, with a hole in every cell, into a thick solid with one hole. It treats the hole as a charge in a layered dielectric (after Komsa and Pasquarello, Phys. Rev. Lett. 110, 095505, 2013), whose permittivity is the slab's own answer to a field in r²SCAN. With a hole the bands' fillings are held, with few or no empty bands, so VASP's warnings of too few bands and of their order are expected. The energy is minimised until a step gains under 3 meV, or for at most 16 steps (twice, if those still gain over 30), in PBEsol from the ground state's orbitals, and then in each other functional from the last one's. That aims at the state which grows out of the ground state, though where the hole pulls an empty level down, electrons can drift into it. HSE06 took one point of that mesh, plus r²SCAN's change from there to the whole mesh. Charges are Bader's, from critic2, and count the hole's own. They're only a rough guide to a shift, since a hole makes its atom's basin swell, and the border between two atoms of one element moves easily. So a species' gain of Bader electrons overstates what the hole draws from the slab, most of all where its atom is bonded to the surface. A bond here is a distance within about 0.4 Å of the sum of two covalent radii.", "scale": "The calculation gives only differences, so each functional is made to match one measured line of each element, which no shift depends on: B 1s at 199.98 eV in BCl3 gas (as given by Beach, 1985); Si 2p3/2 at 107.1 eV in SiH4 gas (our estimate from the 107.3 eV that Ozaki et al., 2016 give for Si 2p, which we take for the doublet's centre).", "known_errors": "Our lab check was on bare and ended faces of Si, Ge, diamond and SiC, small organic molecules on Si and Ge, and bare III–V faces. r²SCAN missed 31 measured shifts between two lines of one element in one sample by 0.12 eV on average, or 25% of their mean size (HSE06 by 0.12 eV and PBEsol by 0.14 eV), and by 0.6 at most, and had the right sign in 24 of the 25 of 0.2 eV or more. It missed 6 distances between lines of unlike elements by 0.17 eV on average, or 0.06% (HSE06 by 0.16 eV and PBEsol by 0.24 eV), and by 0.3 at most. In a change of those from one species or surface to another it missed by 0.23 eV, or 25% of the changes' mean size. That met our own marks. It had no case like this one, with such a species on this sort of substrate, so these values' errors may be larger. On the molecules by which we chose the PAW files, r²SCAN's shifts differed on average from those of all-electron PySCF, whose whole core relaxes, by 0.10 eV for B (3%; 5 molecules; 0.12 eV in the final-state part alone) and 0.18 eV for Si (7%; 6 molecules; 0.11 eV in the final-state part alone). In tests on a few insulators and semiconductors, a line moved by 0.03 eV on average and 0.16 at most with the holes twice as far apart, at the same coverage (21 holes, in PBEsol); by 0.03 eV on average and 0.10 at most with a thicker slab (9 holes, in PBEsol); by 0.01 eV on average and 0.08 at most with a finer k-mesh (15 holes, in PBEsol); by 0.03 eV on average and 0.13 at most with a cutoff of 600 eV and exact projectors (9 holes, in r²SCAN). No shift of a surface species from a free molecule was checked against measurements, and such a one also has the error of the face's vacuum level. The lines are for this coverage, and include the field of the species in the other cells. In three PBEsol tests outside metals, a quarter of the coverage moved a line by 0.14 to 0.37 eV, or 14 to 27% of the species' change to the vacuum level. A line also depends on its structure: bonds 0.02 Å shorter moved one molecule's Hf 4f by 0.22 eV.", "substrate": {"about": "Its own lines are of a hole on one atom near the clean slab's middle, which is only 4 Å under its outermost atoms, moved by their initial-state shifts to the mean of that element's atoms there.", "binding_energy_eV": {"Si 2p3/2": {"r²SCAN": 103.85, "HSE06": 103.91, "PBEsol": 103.99}}, "standard_deviation_of_those_atoms'_levels_in_r²SCAN_eV": {"Si": 0.17}, "electronic_permittivity_in_the_slab's_middle_in_r²SCAN": 11.2, "change_of_the_vacuum_level_from_the_clean_face's_in_r²SCAN_eV": 0.26}, "lines": [{"line": "B 1s", "atom": "B1", "which_is": "B in BH3, bonded to 4 H, and to Si of the surface", "atoms_like_it_with_itself": 1, "bond_lengths_ang": {"H": [1.2, 1.2, 1.22, 1.31], "surface Si": [2.24]}, "height_over_the_clean_face's_outermost_heavy_atom_ang": 1.7, "binding_energy_eV": {"r²SCAN": 192.99, "HSE06": 192.8, "PBEsol": 193.14}, "shifts": [{"from": "free BH3's B bonded to 3 H", "eV": {"r²SCAN": -4.85, "HSE06": -4.89, "PBEsol": -5.05}, "initial-state_part_in_r²SCAN_eV": -1.24, "final-state_part_in_r²SCAN_eV": -3.61}], "in_r²SCAN": {"bader_charge_without_and_with_the_hole_e": [1.7, -0.2], "species'_gain_of_bader_electrons_with_the_hole": 0.28, "correction_for_the_hole's_images_already_included_eV": 2.61}}, {"line": "Si 2p3/2", "atom": "Si2", "which_is": "surface Si bonded to H and 3 Si, and to B of the species", "atoms_like_it_with_itself": 1, "bond_lengths_ang": {"H": [1.64], "Si": [2.34, 2.34, 2.44], "species B": [2.24]}, "height_over_the_clean_face's_outermost_heavy_atom_ang": -0.1, "binding_energy_eV": {"r²SCAN": 104.82, "HSE06": 104.92, "PBEsol": 104.87}, "shifts": [{"from": "the substrate's own line", "eV": {"r²SCAN": 0.97, "HSE06": 1.0, "PBEsol": 0.88}, "initial-state_part_in_r²SCAN_eV": 0.75, "final-state_part_in_r²SCAN_eV": 0.22}], "in_r²SCAN": {"bader_charge_without_and_with_the_hole_e": [0.59, -0.69], "correction_for_the_hole's_images_already_included_eV": 2.34}}], "agreement_of_the_functionals": {"shifts_whose_sign_they_agree_on": 2, "shifts_whose_sign_they_disagree_on": 0, "their_mean_span": "0.16 eV, or 5% of the shifts' mean size"}, "clean_face's_top_atoms'_binding_energies_in_r²SCAN_eV": ["Si bonded to H and 3 Si, 0.0 Å deep: 104.12", "Si bonded to 4 Si, 1.2 Å deep: 103.87"], "structure": {"about": "In Å, with z along the outward normal. The atoms with lines are numbered, and the rest of the species and the slab's nearest atoms follow.", "cell_ang": [[10.872, 0.0, 0.0], [0.0, 10.872, 0.0], [0.0, 0.0, 22.0]], "atoms": ["B1 0.00 0.00 0.00", "Si2 0.94 -0.95 -1.79", "H 0.91 -0.92 -0.15", "H -0.83 -0.63 0.58", "H 0.64 0.84 0.56", "H -0.43 0.41 -1.07", "Si -0.82 -1.95 -2.97", "Si 1.94 0.81 -2.97", "Si 2.67 -2.68 -1.74", "H -2.37 2.36 -0.32", "H 3.02 -3.03 -0.33", "H 3.32 2.10 -0.33", "H -2.11 -3.33 -0.33", "Si -2.74 2.73 -1.72", "Si 0.49 -3.22 -4.45", "Si 3.21 -0.50 -4.45"]}, "run_times": ["the ground state of a slab in VASP, in PBEsol and then r²SCAN, with its answer to a field (84 atoms): 481 s on 16 vCPUs (Intel Xeon).", "the ground state of a slab in VASP, in PBEsol and then r²SCAN and then HSE06 (84 atoms): 615 s on 16 vCPUs (AMD EPYC).", "a core hole of a slab in VASP, in PBEsol and then r²SCAN, 2 runs (84 atoms): 265 to 297 s each on 16 vCPUs (AMD EPYC, Intel Xeon).", "a core hole of a slab in VASP, in PBEsol and then r²SCAN and then HSE06, 2 runs (84 atoms): 365 to 380 s each on 16 vCPUs (AMD EPYC)."]}